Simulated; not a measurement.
{"formula": "NaYCoWO6", "space_group": "P2_1", "property": "effective masses", "method": {"name": "r²SCAN+U without spin–orbit coupling or phonons, as the bare bands' conductivity masses, averaged over each edge's carriers at 300 K", "program": "The DFT code and BoltzTraP2 26.3.1"}, "notes": ["A carrier's mass is the harmonic mean over directions.", "The distance to the next band is the least at one k-point, among the states within 0.1 eV of the edge.", "Spin–orbit coupling on its heavy atoms can change the masses markedly.", "The moments are held in their order, which a real crystal may have lost at 300 K. Another order, even of nearly the same energy, can halve or double a heavy mass.", "Values are capped at 50 mₑ. A heavier mass is only rough, and the interpolation's noise can make it far too light.", "These masses can depend strongly on the U, and with the same U two codes differed by a quarter in one of our tests. Real carriers in such a crystal may hop as small polarons, which are left out.", "The remaining notes are on the crystal's structure and ground state.", "In our tests on oxides, the gap in r²SCAN with a U missed measured ones by 0.5 eV on average, and was about as often too wide as too narrow.", "r²SCAN+U can choose the wrong magnetic order, or give one to a crystal that really has none."], "caution": "Some of these results are doubtful; see the notes after them.", "structure": {"cell": {"a": 5.344, "b": 5.535, "c": 7.78, "beta": 90.23}, "sites": [["Na", "2a", 0.2461, 0, 0.0012], ["Y", "2a", 0.2656, 0.105, 0.5007], ["Co", "2a", 0.2496, 0.5453, 0.7508], ["W", "2a", 0.2393, 0.5398, 0.235], ["O", "2a", 0.0542, 0.2174, 0.7796], ["O", "2a", 0.0787, 0.2407, 0.214], ["O", "2a", 0.1418, 0.5025, 0.4945], ["O", "2a", 0.3312, 0.5733, 0.0118], ["O", "2a", 0.4364, 0.8172, 0.3166], ["O", "2a", 0.4668, 0.846, 0.6861]], "relaxed_in": "r²SCAN+U (U = 2.3 eV on Co and 3 eV on W)", "starting_structure": "a calculated one from the Open Quantum Materials Database"}, "values": {"electron_mass_mₑ": 9.5, "electron_masses_by_direction_mₑ": {"along b": 4.5, "at 4° from a": 12, "at 4° from the normal to the ab plane": "over 50"}, "electron_density_of_states_mass_mₑ": 7.3, "effective_density_of_conduction_states_at_300_K_per_cm3": 4.9e+20, "distance_to_the_next_conduction_band_of_its_spin_eV": 0.05, "hole_mass_mₑ": 4.2, "hole_masses_by_direction_mₑ": {"at 9° from c": 2.3, "along b": 6.4, "at 9° from the normal to the bc plane": 8.6}, "hole_density_of_states_mass_mₑ": 4.0, "effective_density_of_valence_states_at_300_K_per_cm3": 2e+20, "distance_to_the_next_valence_band_of_its_spin_eV": 0.0}, "ground_state": {"method": "r²SCAN+U", "program": "dft", "energy_above_hull_meV_per_atom": 1, "magnetic_order": "antiferromagnetic"}, "notes_on_the_results": {"notes": ["Electrons: 4.51 mₑ along b, 11.5 at 4° from a and 120 at 4° from the normal to the ab plane, with a harmonic mean of 9.46. Their density-of-states mass, with all bands and valleys, is 7.27 mₑ. At the edge's own wavevector, the next band of its spin lies 0.14 eV higher. Among the states within 0.1 eV of the edge, that vertical distance falls to about 0.05 eV.", "The magnetic cell is twice as large as the crystal's primitive cell. That folds the bands, so the next band can be the same one, brought from another wavevector."], "on_the_method": {"known_error": "We have no test on magnets or on bands as narrow as its electrons' and holes', whose masses depend strongly on the functional and the U, and whose real carriers often hop as small polarons."}}, "run_times": {"this_property": ["r²SCAN+U single point with band energies, 7 runs (40 atoms, 96 k-points, spin-polarised): from 2.2 min (bands at 39 k-points) to 6.5 min (bands at 240 k-points) on 16 vCPUs (AMD EPYC), summing to 32 min.", "BoltzTraP2, band interpolation and Boltzmann transport (40 atoms, 26 bands, 508 irreducible k-points): 9 s on 4 vCPUs (AMD EPYC).", "Together these used 8.6 vCPU-hours."]}}